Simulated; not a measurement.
{"formula": "KCeCu2F8", "space_group": "I422", "property": "refractive index and optical absorption", "method": {"name": "r²SCAN+U by independent particles, moved to HSE06's gap, without excitons, local fields, phonons or spin–orbit coupling", "program": "dft"}, "notes": ["Coordinates of k are in the reciprocal axes of the conventional cell.", "The remaining notes are on the crystal's structure and ground state.", "r²SCAN+U can choose the wrong magnetic order, or give one to a crystal that really has none."], "caution": "Some of these results are doubtful; see the notes after them.", "structure": {"cell": {"a": 5.736, "c": 10.542}, "sites": [["K", "2a", 0, 0, 0], ["Ce", "2b", 0, 0, 0.5], ["Cu", "4d", 0, 0.5, 0.25], ["F", "16k", 0.1477, 0.3121, 0.6254]], "relaxed_in": "r²SCAN+U (U = 1 eV on Ce)", "starting_structure": "a calculated one, made by putting other elements into a structure from the Materials Project or the Crystallography Open Database and relaxing it with the learned potential PET-OMat"}, "values": {"refractive_index_at_589_nm": null, "onset_of_direct_absorption_at_1_per_μm_eV": null}, "ground_state": {"method": "r²SCAN+U", "program": "dft", "energy_above_hull_meV_per_atom": 24, "magnetic_order": "ferrimagnetic", "kind_of_order_is_decided_in_this_method": false}, "notes_on_the_results": {"notes": ["The unshifted direct gap is under 0.15 eV. The dipoles grow as one over that gap, and a shift doesn't shrink them, so the absorption near the edge can be far too high. So none of the figures in these notes is given as a value.", "Optical spectrum by independent particles, in the DFT code with r²SCAN+U, without excitons, local fields, phonons or spin–orbit coupling. Every transition is moved up by 1.81 eV, which makes the least direct gap 1.93 eV, as in HSE06. The band gap in HSE06 is 1.91 eV, and without phonons nothing is absorbed between the two.", "The transition across r²SCAN+U's least direct gap, at the zone-boundary point k = (0.5, 0.5, 0), is weak: its Kane energy 2|p|²/m is 0.02 eV, as a mean over polarisations (0.00 across c and 0.05 along c). No transition at that point up to 3.0 eV higher has a mean Kane energy of 1 eV. But absorption is strong just above that gap, from transitions at other k-points, so this one doesn't describe the edge, which is given no Kane energy.", "Averaged over polarisations, absorption reaches 1 per μm (10⁴ cm⁻¹) at 1.93 eV, which is 0.02 eV above the band gap of 1.91 eV, and 10 per μm at 1.95 eV. At 589 nm (2.10 eV) it is 54 per μm.", "The polarisations' onsets lie close together: their spread, from where one reaches 1 per μm to where all do, is 0.01 eV.", "Up to 9 eV, the mean ε₂, smoothed by 0.1 eV, has 5 peaks, of which the lowest in energy and the most prominent are 8.4 at 2.1 eV, 0.87 at 6.6 eV, 1.1 at 7.3 eV and 1.3 at 8.0 eV.", "With the ions held, the mean permittivity is 3.16 in the static limit, for a long-wave index of 1.78 and a birefringence of 0.247. At 589 nm the mean refractive index is 2.56 (2.25 across c and 3.09 along c), with a birefringence of 0.071. That photon's energy lies above the direct gap, so the index there is the real part of a complex one, and can change fast with the wavelength. The mean index doesn't rise from 656 nm to 486, where it is 2.83 and 0.78, so it has no Abbe number.", "Sunlight (AM1.5G) offers 16.6 mA/cm² above the band gap of 1.91 eV, of which a film 500 nm thick on a mirror, with no reflection at its front, absorbs 9.4. With only the radiative loss of a perfect absorber with that gap, the film's efficiency would be 13.9%.", "The shift exceeds the gap that it corrects, so the strength of the absorption near the edge is uncertain. In a magnet one shift for all transitions is crude, and those within an ion's own shell, which colour many such crystals, are missing. Its magnetic order, with its orbitals, has less symmetry than the given structure, and so adds to any difference between polarisations. Domains, or warmth, would average that part out. r²SCAN+U misplaces the f levels of Ce, so the transitions from or to them are unreliable.", "The order of its spins splits polarisations that the given structure makes alike, so the spread of the onsets is unsure, and the birefringence may owe something to that order.", "The remaining notes are on the crystal's structure and ground state.", "The magnetic order is undecided, since the lowest states are too close to rank with confidence.", "An order of the f orbitals shifts atoms by up to 0.02 Å, which is averaged out in the structure that is given.", "The crystal has moments on Cu, which has no U, and in our tests on such compounds so narrow a gap in r²SCAN+U was typically a seventh of HSE06's."], "on_the_method": {"known_error": "Our tests don't cover a spectrum that fails its checks."}}, "run_times": {"this_property": ["HSE06 single point with band energies, with its SCF unconverged, 2 runs (12 atoms, 48 k-points, bands at 4 k-points, spin-polarised): 41 s to 2.6 min each on 16 vCPUs.", "PBEsol+U single point, 2 runs (12 atoms, 16 k-points, spin-polarised): 10 to 64 s each on 4 vCPUs.", "PBEsol+U search for the lowest filling of the orbitals (12 atoms, 16 k-points, spin-polarised, light settings): 81 s on 4 vCPUs (AMD EPYC).", "HSE06 single point with band energies (12 atoms, 48 k-points, bands at 4 k-points, spin-polarised): 3.7 min on 16 vCPUs (AMD EPYC).", "r²SCAN+U single point with independent-particle optics, 2 runs (12 atoms, 480 k-points, spin-polarised): 2.4 min (1 k-point for the optics, 27 empty bands) and 26 min (50 empty bands, k·p interpolation between the k-points) on 16 vCPUs.", "Together these used 9.6 vCPU-hours."]}}